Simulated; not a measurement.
{"formula": "Mg4TeSe2S", "space_group": "P-4m2", "property": "self-trapping of a carrier as a small polaron", "of": {"carrier": "electron"}, "method": {"name": "r²SCAN+rVV10 supercell at one k-point, searched from several distortions in PBEsol, with the carrier's self-interaction avoided by taking its energy from an orbital of the distorted, neutral cell and its forces from a run with a twentieth of it", "program": "VASP 6.6.1, with our DFT code for the permittivities", "known_error": "In 34 cases in oxides and halides, of which only three were free holes, it agreed with measurement on whether a carrier traps itself."}, "notes": ["A starting distortion around a single atom was calculated for Mg, and for no other element.", "Only a few of the crystal's bonds and sites were distorted, so a trap elsewhere isn't ruled out.", "The values leave out spin–orbit coupling.", "The remaining notes are on the crystal's structure and ground state.", "The gap in r²SCAN+rVV10 is typically 20 to 30% too narrow, by our tests."], "values": {"trapping_energy_eV": 0.0}, "structure": {"cell": {"a": 4.259, "c": 11.794}, "sites": [["Mg", "2g", 0, 0.5, 0.1467], ["Mg", "2g", 0, 0.5, 0.6077], ["Te", "1a", 0, 0, 0], ["Se", "2f", 0.5, 0.5, 0.2702], ["S", "1d", 0, 0, 0.5]], "relaxed_in": "r²SCAN+rVV10", "starting_structure": "a calculated one, made by putting other elements into a structure from the Materials Project or the Crystallography Open Database and relaxing it with the learned potential PET-OMat"}, "ground_state": {"method": "r²SCAN+rVV10", "program": "our DFT code", "energy_above_hull_meV_per_atom": 48, "magnetic_order": "none"}, "notes_on_the_results": {"notes": ["The supercell has 48 atoms, and its images lie 9.5 Å apart. In that cell, at one mean-value k-point, away from Γ, VASP relaxed three starting distortions with PBEsol, in which none bound the electron, and then the likeliest of them with r²SCAN+rVV10. In r²SCAN+rVV10, at that k-point, the undistorted cell's lowest empty orbital is 44% on Se, 32% on Mg, 14% on S and 10% on Te, counting only what lies within spheres about the atoms, which would miss much of it if it is s-like.", "No self-trapped electron was found. From the likeliest starting structure it spread too far to count as localised in both functionals, even when the forces that it exerts on the atoms were artificially increased. So the trapping energy is given as 0. A large polaron, wider than the cell, isn't ruled out."]}, "run_times": {"this_property": ["Our DFT code, r²SCAN single point, 2 runs (8 atoms): 8 s (50 k-points) and 14 s (196 k-points) on 4 vCPUs (AMD EPYC).", "Our DFT code, r²SCAN single point with band energies, 2 runs (8 atoms, 50 k-points): 8 s (bands at 11 k-points) and 14 s (bands at 41 k-points) on 4 vCPUs (AMD EPYC).", "Our DFT code, r²SCAN DFPT Γ-point phonons, permittivity and Born charges with their ground state (8 atoms, 100 k-points, further k-points of its own for the field's response): 35 s on 16 vCPUs (AMD EPYC)."]}}